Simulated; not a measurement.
{"formula": "Cu3Ti2Ta2O12", "space_group": "C2/m", "property": "magnetic ground state among collinear orders", "method": {"name": "r²SCAN", "program": "dft", "known_error": "On insulators without a U in our tests, it told rightly whether a magnet has a net moment or is an antiferromagnet in 124 of 135, missed measured ordered moments by 0.4 μB on average, and gave an order to 9 of 22 that really have none. Its competing phases and elements may have used any of our builds. Put on one zero, their energies agreed within 0.13 meV per atom in nine of ten, but about one magnetic run in fifty ended in another state."}, "notes": ["The moments are spins alone, and a site's is that within a sphere whose radius is about 0.4 of its atom's shortest bond.", "A label such as Cu1 counts that element's sites, in the structure's order.", "The values with spin–orbit coupling rest on a further run, with no atom moved and the spins started along c. All the others leave it out."], "caution": "Some of these results are doubtful; see the notes after them.", "structure": {"cell": {"a": 10.456, "b": 7.441, "c": 7.433, "beta": 134.67}, "sites": [["Cu", "2a", 0, 0, 0], ["Cu", "2b", 0, 0.5, 0], ["Cu", "2c", 0, 0, 0.5], ["Ti", "4e", 0.25, 0.25, 0], ["Ta", "4f", 0.25, 0.25, 0.5], ["O", "4i", 0.3155, 0, 0.0034], ["O", "4i", 0.3201, 0, 0.6305], ["O", "8j", 0.0004, 0.1886, 0.6826], ["O", "8j", 0.1887, 0.1824, 0.1885]], "relaxed_in": "r²SCAN", "starting_structure": "a calculated one from the Materials Project"}, "values": {"magnetic_order": "antiferromagnetic", "kind_of_order_is_decided_in_this_method": true, "net_moment_μB_per_formula_unit": 0.0, "site_moments_μB": {"Cu1": [0.65, -0.65], "Cu2": [0.65, -0.65], "Cu3": [0.65, -0.65], "O1": [0.07, -0.07], "O2": [0.06, -0.06], "O3": [0.06, -0.06], "O4": [0.06, -0.06]}, "with_spin_orbit": {"sizes_of_spin_moments_μB": {"Cu": 0.65}}, "without_it_on_the_same_k_points": {"sizes_of_spin_moments_μB": {"Cu": 0.65}}, "list_of_orders": [{"order": "the ground state's order (spins opposed in all of the Cu1–Cu3 pairs at 3.72 Å, all of the Cu2–Cu3 pairs at 3.72 Å and all of the Cu1–Cu2 pairs at 3.72 Å)", "energy_meV_per_magnetic_atom": -7.7}, {"order": "spins opposed in all of the Cu1–Cu3 pairs at 3.72 Å, none of the Cu2–Cu3 pairs at 3.72 Å and none of the Cu1–Cu2 pairs at 3.72 Å", "energy_meV_per_magnetic_atom": -6.2}, {"order": "spins opposed in none of the Cu1–Cu3 pairs at 3.72 Å, all of the Cu2–Cu3 pairs at 3.72 Å and none of the Cu1–Cu2 pairs at 3.72 Å", "energy_meV_per_magnetic_atom": -6.2}, {"order": "parallel spins", "energy_meV_per_magnetic_atom": 0}]}, "ground_state": {"method": "r²SCAN", "program": "dft", "energy_above_hull_meV_per_atom": 24}, "notes_on_the_results": {"notes": ["By their coarse meshes of k-points, the list's energies can be several meV off.", "Spins are opposed in all of the Cu1–Cu3 pairs at 3.72 Å and in all of the Cu2–Cu3 pairs at 3.72 Å. The spins form alternating (011) layers, 2.2 Å apart.", "This is the lowest state found from 17 collinear starts. The list's distances and energies, per Cu, are from rougher runs with fewer k-points, on the structure relaxed from parallel spins. With the full k-points, and relaxed only where that promised a gain, this state lies 7.7 meV per Cu below parallel spins. Relaxing this order promised next to no gain, so its structure is the one to which the parallel start relaxed. The list leaves out further states, from −6.2 up.", "Without a U, the gap in r²SCAN of a compound with moments on an open d shell can be several times too narrow."]}}